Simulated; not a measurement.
{"formula": "MgAlNpO6", "space_group": "P-31c", "property": "relaxed structure and formation energy", "method": {"name": "r²SCAN", "program": "dft", "known_error": "On compounds of Pa to Cm in our tests, with or without rVV10, it missed over 50 measured formation enthalpies by 0.07 to 0.08 eV per atom and 147 volumes by 2.2% on average."}, "notes": ["A learned potential took the relaxation's first steps, and DFT finished it. No distortion of lower symmetry was looked for, except any that an order of spins or orbitals brings, so the crystal may be unstable against one.", "The values with spin–orbit coupling rest on a further run, with no atom moved. All the others leave it out. With Pa to Cm we haven't tested the coupling's effect on the formation energy against measurement, and it can differ much between functionals and between programs.", "The hull is built from a list of measured and predicted phases of these elements, in the same method. Most of those were relaxed by a learned potential and then loosely by DFT, which in a few left the potential's cell as it was.", "In our tests the cohesive energies of Th to Cm missed by up to 1 eV per atom.", "The formation energy is relative to hcp Mg, fcc Al, α-Np and O₂ molecules.", "Our list of phases has no other structure of this formula, so none was compared.", "Neptunium has no stable isotope, so this crystal is radioactive.", "Where empty 5f levels set the gap, that in r²SCAN can be far narrower than a hybrid functional's, and we haven't tested it against measurement.", "With spin–orbit coupling a gap in r²SCAN is usually too narrow, so it needn't be nearer the real one than the gap without."], "values": {"formation_energy_eV_per_atom": -2.804, "energy_above_hull_meV_per_atom": 140, "cohesive_energy_eV_per_atom": 5.77, "band_gap_eV": 1.02, "gap_is_direct": true, "least_direct_gap_eV": 1.02, "density_g_per_cm3": 6.3, "volume_Å3_per_atom": 11.25, "magnetic_order": "none", "formation_energy_with_spin_orbit_eV_per_atom": -2.851, "band_gap_with_spin_orbit_eV": 0.84, "least_direct_gap_with_spin_orbit_eV": 0.84, "dimensions_of_bonding": 3, "is_polar": false, "nearest_neighbours_Å": {"Al–O": 1.91, "Np–O": 2.01, "Mg–O": 2.15}, "neighbours": {"Mg": "6 O at 2.15 Å [MgO₆ octahedron]", "Al": "6 O at 1.91 Å [AlO₆ octahedron, angles 85 to 94°]", "Np": "6 O at 2.01 Å [NpO₆ octahedron, angles 79 to 96°]", "O": "1 Al at 1.91 Å, 1 Np at 2.01 Å and 1 Mg at 2.15 Å"}, "shortest_distances_of_other_pairs_Å": {"Al–Np": 2.96, "Mg–Al": 3.7, "Mg–Np": 3.7}, "lowest_mixture_of_other_formulas": [{"formula": "MgNpO4", "space_group": "Cmmm", "share_of_atoms": 0.667, "formation_energy_eV_per_atom": -3.034, "structure_is_by_analogy": true}, {"formula": "Al2O3", "space_group": "R-3c", "share_of_atoms": 0.278, "formation_energy_eV_per_atom": -3.308, "structure_is_from": "the Materials Project"}, {"formula": "O2", "space_group": "C2/m", "share_of_atoms": 0.056, "formation_energy_eV_per_atom": -0.028, "structure_is_from": "the Materials Project"}], "energy_above_that_mixture_meV_per_atom": 140}, "structure": {"cell": {"a": 5.121, "c": 8.918}, "sites": [["Mg", "2b", 0, 0, 0], ["Al", "2c", "1/3", "2/3", 0.25], ["Np", "2d", "2/3", "1/3", 0.25], ["O", "12i", 0.0159, 0.3557, 0.1352]], "relaxed_in": "r²SCAN", "before_relaxation": {"source": "a calculated one from the Alexandria database", "space_group": "P-31c", "cell": {"a": 5.161, "c": 9.074}, "sites": [["Mg", "2b", 0, 0, 0], ["Al", "2c", "1/3", "2/3", 0.25], ["Np", "2d", "2/3", "1/3", 0.25], ["O", "12i", 0.0153, 0.3556, 0.1357]]}}, "notes_on_the_results": {"notes": ["Through its 6 O, Mg shares corners with 6 Al and 6 Np. Through its 6 O, Al shares edges with 3 Np, and corners with 6 Mg. Through its 6 O, Np shares edges with 3 Al, and corners with 6 Mg.", "No moments survive from a start with parallel spins.", "The band gap is direct, at Γ."]}, "run_times": {"relaxation_and_ground_state": ["The learned potential PET-OMat, first guess at the structure, which DFT may not use (18 atoms): 10 s on 4 vCPUs (Intel Xeon).", "r²SCAN single point, 3 runs (18 atoms): from 10 s (48 k-points) to 52 s (48 k-points, spin-polarised) on 4 vCPUs (Intel Xeon), summing to 88 s.", "r²SCAN single point (18 atoms, 48 k-points, spin-polarised): 24 s on 16 vCPUs (Intel Xeon).", "r²SCAN relaxation (18 atoms, 48 k-points, 5 steps): 37 s on 4 vCPUs (Intel Xeon).", "r²SCAN single point with band energies, 2 runs (18 atoms, 48 k-points): 6 s (bands at 3 k-points) and 33 s (bands at 51 k-points) on 4 vCPUs (Intel Xeon).", "r²SCAN+SOC single point with band energies, 2 runs (18 atoms, 48 k-points): 28 s (bands at 8 k-points) and 78 s (with a search for the band edges over many further k-points) on 16 vCPUs (Intel Xeon).", "Together these used 46 vCPU-minutes."]}}